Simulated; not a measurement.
{"formula": "Y2FePt9", "space_group": "P4/mmm", "property": "electric field gradients and quadrupole couplings", "method": {"name": "r²SCAN", "program": "dft", "known_error": "These runs use the DFT code's usual PAW data, as the ground state did."}, "notes": ["The gradients are for atoms at rest. Vzz is the tensor's principal value of largest size. A site's number counts its element's sites in the structure's order.", "Spin–orbit coupling is left out, which can move the gradients at and beside Pt. In our tests it moved some heavy elements' by next to nothing, and Bi's in Bi₂Se₃ by over half.", "The gradients are those of the magnetic state, whose order, uneven filling of the orbitals or slight distortion can give a site a gradient or an asymmetry that the structure's symmetry forbids. Where it makes a site's atoms differ, the largest is given.", "The remaining notes are on the crystal's structure and ground state.", "r²SCAN puts the magnetic metals Cr, Fe and Co too low in energy beside many of their compounds, so one that has been made can seem unstable, most of all where that element is among its competing phases.", "r²SCAN can give a metal moments that are too large, or that the real one lacks, and can choose the wrong order."], "caution": "Some of these results are doubtful; see the notes after them.", "values": {"sites": {"Y": {"Vzz_1e21_V_per_m2": null}, "Fe": {"Vzz_1e21_V_per_m2": -1.65, "asymmetry": 0.0}, "Pt1": {"Vzz_1e21_V_per_m2": -1.35, "asymmetry": 0.0, "Vzz_axis": "along c"}, "Pt2": {"Vzz_1e21_V_per_m2": -10.8, "asymmetry": 0.41, "Vzz_axis": "at right angles to c"}, "Pt3": {"Vzz_1e21_V_per_m2": -13.7, "asymmetry": 0.0, "Vzz_axis": "along c"}, "Pt4": {"Vzz_1e21_V_per_m2": -5.32, "asymmetry": 0.07, "Vzz_axis": "at right angles to c"}}}, "structure": {"cell": {"a": 4.042, "c": 12.03}, "sites": [["Y", "2g", 0, 0, 0.3278], ["Fe", "1a", 0, 0, 0], ["Pt", "1c", 0.5, 0.5, 0], ["Pt", "2e", 0, 0.5, 0.5], ["Pt", "2h", 0.5, 0.5, 0.3263], ["Pt", "4i", 0, 0.5, 0.1515]], "relaxed_in": "r²SCAN", "starting_structure": "a calculated one from the Alexandria database"}, "ground_state": {"method": "r²SCAN", "program": "dft", "energy_above_hull_meV_per_atom": 17, "magnetic_order": "ferromagnetic"}, "notes_on_the_results": {"notes": ["In 10²¹ V/m², Vzz comes out as +0.06 (asymmetry 0.00) at Y. That isn't given as a value, since it changes much with the k-points.", "At Pt1, a coarser mesh of k-points changes the gradient by 18%.", "By Löwdin's projections in the DFT code, Pt2's d orbitals hold 9.01 electrons, and dxy + dx²−y² − (dxz + dyz)/2 − dz² is +0.06, with z along the axis of Vzz; Pt3's d orbitals hold 9.02 electrons, and dxy + dx²−y² − (dxz + dyz)/2 − dz² is +0.06, with z along the axis of Vzz; Pt4's d orbitals hold 9.01 electrons, and dxy + dx²−y² − (dxz + dyz)/2 − dz² is +0.08, with z along the axis of Vzz. These counts move charge from anions to cations, so they compare only between sites with like neighbours, and to about 0.03 electron. A positive imbalance makes Vzz more positive, but uneven p orbitals, which aren't counted, often outweigh it.", "The gradient at Pt1, Pt2, Pt3 and Pt4 is what is left of large parts that cancel.", "At Fe, a coarser mesh of k-points may change the gradient by up to a quarter, or by 0.04 × 10²¹ V/m² where it is small.", "We haven't compared a gradient at Pt1, Pt2, Pt3 and Pt4 with measurement, so the known error doesn't cover it."]}, "run_times": {"this_property": ["r²SCAN single point with electric field gradients (12 atoms, 968 k-points, spin-polarised): 45 s on 16 vCPUs (Intel Xeon).", "r²SCAN single point with electric field gradients on a coarser k-mesh as a check (12 atoms, 432 k-points, spin-polarised): 2.7 min on 4 vCPUs (Intel Xeon).", "r²SCAN single point (12 atoms, 484 k-points, spin-polarised): 31 s on 16 vCPUs (AMD EPYC).", "Together these used 31 vCPU-minutes."]}}